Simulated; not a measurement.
{"material": "amorphous B₀.₉Si₀.₁O₁.₁₃N₀.₂₈ on GaAs", "family": "amorphous insulators on silicon, germanium and other cubic channels", "design": {"channel": "GaAs", "host": "B", "guest": "Si", "share": 0.1, "nitrogen": 0.2}, "what": "one periodic stack of amorphous B₀.₉Si₀.₁O₁.₁₃N₀.₂₈ and GaAs(001), with two interfaces", "formula": "Ga48As40B64N22O89Si7", "method": "A stack is periodic, with two abrupt interfaces on GaAs(001), and has no native oxide, interlayer, hydrogen or fixed charge. Both of the channel's faces end in Ga. The insulator has just enough extra anions to take the electrons of the faces' cut bonds. The insulator was melted and quenched between the faces by the learned potential PET-MAD, with every mass set to 25 u, under restraints that keep the channel whole, its back bonds free of anions, the anions apart and the film unpolarised. Then r²SCAN relaxed it for up to about eight steps at one k-point, with the channel's inner planes held, and lined up the two sides by the potentials at their atoms. The insulator's edges are medians over 6 cells of the glass alone, which PET-MAD quenched and r²SCAN relaxed. They are from PBE0 with 1/ε∞ of exact exchange, in one snapshot of PET-MAD's zero-point and 300 K vibrations. The channel's edges are HSE06's at r²SCAN's lattice, with the valence edge raised as spin–orbit coupling raises r²SCAN's. The code is our DFT code, but for the channel's lattice and spin–orbit shift and the glass's ε∞, which are VASP's.", "check_against_measurements": {"summary": "This method failed its check, against internal photoemission from one group on 12 channels and photoemission from seven groups on silicon. Between channels, a change in the insulator's conduction edge over the channel's valence edge was 0.68 eV off (root mean square), where 0.5 was allowed and predicting no change gives 0.70. A change of insulator was 0.69 eV off for electrons, against 0.64, and 0.87 for holes, against 0.92. Without silica, both were about twice as far off as predicting no change. Against internal photoemission, the conduction edges of insulators other than silica lay 0.5 eV too low on silicon, on average, and 0.5 eV too high on germanium. Barriers for holes were 0.7 eV too high on average, and Al₂O₃'s and HfO₂'s on silicon 0.9 to 2.3 eV too high. Nine of the alloy channels weren't compared, SiGe among them. The channel's gap, which the barrier for electrons subtracts, is unchecked, as are the density, the permittivity and the bonds.", "properties": {}}, "caveats": ["The potential feels no long-range field, and it sets where the ions near the interface end up, and so the interface's dipole. Melting eight pairs again in r²SCAN moved their mean barriers by up to 0.7 eV, and the standard errors leave that out.", "A stack has a gap if r²SCAN gives it over 0.3 eV at its one k-point. The others are averaged in, and the mean is unsound if they are the majority.", "By our own rule, a cell is partly crystallised if its cations' strongest Bragg peak is over half a perfect crystal's. Glassy ones have 0.15 to 0.4 of it, and some lie between.", "The hybrid's gaps of these glasses can miss those of real films by about 2 eV either way. Silica's is 9.9 eV against a measured 8.9 (Afanas'ev and Stesmans, 2000)."], "this_stack": {"electron_barrier_ev": 4.223, "hole_barrier_ev": 3.014, "r2scan_gap_at_one_k_point_ev": 0.802}, "mean_of_all_stacks": {"electron_barrier_ev": 4.217, "hole_barrier_ev": 3.019, "percent_with_a_gap": 50.0}, "partly_crystallised": false, "strongest_bragg_peak_of_the_cations": 0.12, "mean_atom_of_the_channel_faces": {"bonds_to_insulator_anions": 1.938, "bonds_to_insulator_cations": 0.062, "bonds_along_the_face": 0.0, "share_with_under_four_bonds": 0.188}, "largest_force_left_ev_angstrom": 0.108, "quench_ps": 13.8, "structure_from_learned_potential": {"lattice_angstrom": [[11.336, 0.0, 0.0], [0.0, 11.336, 0.0], [0.0, 0.0, 35.426]], "sites_fractional": [["Ga", 0.0214, 0.9862, 0.4084], ["Ga", 0.2048, 0.2143, 0.3949], ["Ga", 0.9811, 0.4847, 0.4038], ["Ga", 0.2587, 0.8254, 0.4108], ["Ga", 0.4973, 0.9988, 0.4047], ["Ga", 0.768, 0.2574, 0.3812], ["Ga", 0.4926, 0.5085, 0.3997], ["Ga", 0.775, 0.7883, 0.3914], ["As", 0.1144, 0.3758, 0.3609], ["As", 0.3759, 0.1261, 0.3614], ["As", 0.129, 0.8805, 0.3596], ["As", 0.3562, 0.635, 0.3664], ["As", 0.6164, 0.382, 0.3571], ["As", 0.8925, 0.1082, 0.3588], ["As", 0.6212, 0.8879, 0.3588], ["As", 0.8764, 0.6238, 0.3611], ["Ga", 0.9997, 0.2487, 0.3188], ["Ga", 0.2554, 0.0031, 0.3197], ["Ga", 0.0033, 0.7472, 0.3207], ["Ga", 0.2507, 0.5035, 0.3223], ["Ga", 0.4959, 0.248, 0.3193], ["Ga", 0.7519, 0.0025, 0.3186], ["Ga", 0.4937, 0.7451, 0.3229], ["Ga", 0.7506, 0.5044, 0.3191], ["As", 0.125, 0.125, 0.28], ["As", 0.375, 0.375, 0.28], ["As", 0.125, 0.625, 0.28], ["As", 0.375, 0.875, 0.28], ["As", 0.625, 0.125, 0.28], ["As", 0.875, 0.375, 0.28], ["As", 0.625, 0.625, 0.28], ["As", 0.875, 0.875, 0.28], ["Ga", 0.0, 0.0, 0.24], ["Ga", 0.25, 0.25, 0.24], ["Ga", 0.0, 0.5, 0.24], ["Ga", 0.25, 0.75, 0.24], ["Ga", 0.5, 0.0, 0.24], ["Ga", 0.75, 0.25, 0.24], ["Ga", 0.5, 0.5, 0.24], ["Ga", 0.75, 0.75, 0.24], ["As", 0.125, 0.375, 0.2], ["As", 0.375, 0.125, 0.2], ["As", 0.125, 0.875, 0.2], ["As", 0.375, 0.625, 0.2], ["As", 0.625, 0.375, 0.2], ["As", 0.875, 0.125, 0.2], ["As", 0.625, 0.875, 0.2], ["As", 0.875, 0.625, 0.2], ["Ga", 0.0, 0.25, 0.16], ["Ga", 0.25, 0.0, 0.16], ["Ga", 0.0, 0.75, 0.16], ["Ga", 0.25, 0.5, 0.16], ["Ga", 0.5, 0.25, 0.16], ["Ga", 0.75, 0.0, 0.16], ["Ga", 0.5, 0.75, 0.16], ["Ga", 0.75, 0.5, 0.16], ["As", 0.125, 0.125, 0.12], ["As", 0.375, 0.375, 0.12], ["As", 0.125, 0.625, 0.12], ["As", 0.375, 0.875, 0.12], ["As", 0.625, 0.125, 0.12], ["As", 0.875, 0.375, 0.12], ["As", 0.625, 0.625, 0.12], ["As", 0.875, 0.875, 0.12], ["Ga", 0.9944, 0.0077, 0.0804], ["Ga", 0.2464, 0.2535, 0.0789], ["Ga", 0.0025, 0.4981, 0.0802], ["Ga", 0.248, 0.7508, 0.0832], ["Ga", 0.502, 0.0047, 0.0802], ["Ga", 0.7559, 0.2459, 0.0794], ["Ga", 0.5067, 0.4926, 0.0829], ["Ga", 0.7503, 0.7554, 0.0796], ["As", 0.1429, 0.3985, 0.0367], ["As", 0.3737, 0.1205, 0.0389], ["As", 0.1328, 0.8771, 0.0427], ["As", 0.3854, 0.6308, 0.0486], ["As", 0.6301, 0.3812, 0.0405], ["As", 0.8661, 0.1134, 0.0366], ["As", 0.6363, 0.8966, 0.0386], ["As", 0.8687, 0.6198, 0.0404], ["Ga", 0.9927, 0.2669, 0.0167], ["Ga", 0.2789, 0.964, 0.0001], ["Ga", 0.0025, 0.7498, 0.01], ["Ga", 0.3087, 0.5422, 0.9942], ["Ga", 0.4858, 0.2695, 0.0049], ["Ga", 0.689, 0.9733, 0.9725], ["Ga", 0.5092, 0.7529, 0.0093], ["Ga", 0.7093, 0.5386, 0.9983], ["B", 0.0301, 0.7096, 0.6413], ["O", 0.3294, 0.4143, 0.7874], ["B", 0.2325, 0.5328, 0.7207], ["B", 0.2352, 0.0934, 0.9339], ["B", 0.417, 0.1921, 0.7063], ["N", 0.7692, 0.0483, 0.7918], ["O", 0.9286, 0.6911, 0.4487], ["O", 0.1549, 0.8417, 0.4521], ["B", 0.2165, 0.8968, 0.8172], ["B", 0.1071, 0.3661, 0.7429], ["B", 0.9743, 0.4553, 0.5559], ["N", 0.7822, 0.9043, 0.6736], ["Si", 0.832, 0.0203, 0.5677], ["B", 0.9497, 0.2489, 0.5712], ["O", 0.9241, 0.5545, 0.5712], ["O", 0.5269, 0.7825, 0.4725], ["N", 0.6615, 0.1961, 0.4975], ["N", 0.8888, 0.4188, 0.6538], ["O", 0.6284, 0.9575, 0.8344], ["O", 0.3328, 0.5664, 0.7391], ["O", 0.301, 0.9512, 0.6278], ["O", 0.4298, 0.406, 0.4382], ["O", 0.229, 0.5499, 0.6823], ["Si", 0.6241, 0.689, 0.4586], ["O", 0.4924, 0.8384, 0.7618], ["O", 0.3986, 0.7683, 0.6242], ["O", 0.789, 0.724, 0.9469], ["B", 0.3928, 0.8804, 0.6387], ["B", 0.2026, 0.4689, 0.6545], ["N", 0.1294, 0.9104, 0.8416], ["O", 0.629, 0.0387, 0.6489], ["O", 0.4936, 0.5374, 0.7793], ["O", 0.6029, 0.2032, 0.563], ["B", 0.4378, 0.3746, 0.9467], ["B", 0.1663, 0.2379, 0.5861], ["O", 0.9385, 0.3114, 0.9672], ["O", 0.7636, 0.2806, 0.6391], ["B", 0.5478, 0.9338, 0.8609], ["O", 0.1677, 0.2927, 0.7667], ["B", 0.1981, 0.6665, 0.5932], ["O", 0.9873, 0.8225, 0.6536], ["B", 0.403, 0.058, 0.8898], ["B", 0.7879, 0.3305, 0.4456], ["O", 0.5193, 0.3764, 0.5893], ["O", 0.7841, 0.4694, 0.9581], ["N", 0.134, 0.8817, 0.5206], ["B", 0.3512, 0.7614, 0.9498], ["O", 0.6178, 0.8489, 0.9489], ["B", 0.7308, 0.9872, 0.6426], ["O", 0.0888, 0.687, 0.4916], ["N", 0.1218, 0.1053, 0.4274], ["O", 0.8932, 0.8802, 0.4196], ["B", 0.8861, 0.8596, 0.6627], ["B", 0.8757, 0.8049, 0.9497], ["O", 0.3345, 0.2646, 0.6887], ["O", 0.0481, 0.2435, 0.5932], ["O", 0.4721, 0.577, 0.6254], ["Si", 0.5397, 0.4524, 0.6271], ["O", 0.6888, 0.8013, 0.7324], ["N", 0.2056, 0.5308, 0.8907], ["O", 0.6049, 0.7365, 0.614], ["B", 0.583, 0.8628, 0.7405], ["N", 0.9141, 0.1507, 0.7447], ["O", 0.9331, 0.1114, 0.9434], ["B", 0.7435, 0.2659, 0.8884], ["B", 0.9076, 0.2236, 0.939], ["O", 0.6565, 0.1233, 0.9621], ["N", 0.2734, 0.2428, 0.4461], ["O", 0.5932, 0.6091, 0.4229], ["B", 0.8678, 0.6578, 0.5648], ["O", 0.3654, 0.8773, 0.4973], ["O", 0.2321, 0.1564, 0.6049], ["N", 0.6104, 0.657, 0.9793], ["O", 0.2199, 0.305, 0.5592], ["Si", 0.5881, 0.5437, 0.5302], ["O", 0.3133, 0.0049, 0.5544], ["O", 0.0929, 0.4565, 0.6398], ["O", 0.3785, 0.3993, 0.9815], ["O", 0.8034, 0.709, 0.5943], ["O", 0.3678, 0.8287, 0.9833], ["B", 0.8893, 0.8292, 0.5221], ["B", 0.6861, 0.6789, 0.5924], ["O", 0.5125, 0.0118, 0.889], ["N", 0.6171, 0.3744, 0.8104], ["O", 0.0194, 0.3266, 0.7211], ["B", 0.7683, 0.4038, 0.6407], ["O", 0.0781, 0.3436, 0.8916], ["N", 0.3972, 0.8915, 0.4286], ["O", 0.4467, 0.0328, 0.7743], ["O", 0.4155, 0.4408, 0.9158], ["Si", 0.2398, 0.019, 0.5932], ["N", 0.5137, 0.2767, 0.9532], ["O", 0.6151, 0.1638, 0.8221], ["B", 0.4074, 0.9178, 0.7777], ["B", 0.0535, 0.9375, 0.8677], ["N", 0.9791, 0.963, 0.8948], ["O", 0.8821, 0.8667, 0.4864], ["O", 0.0562, 0.5302, 0.4467], ["O", 0.1922, 0.0341, 0.9636], ["B", 0.4059, 0.1445, 0.7745], ["O", 0.3774, 0.8178, 0.9165], ["B", 0.9244, 0.0024, 0.9261], ["O", 0.8722, 0.7123, 0.5307], ["O", 0.6086, 0.9603, 0.713], ["N", 0.3221, 0.6381, 0.9511], ["B", 0.9544, 0.2225, 0.7171], ["B", 0.7059, 0.8866, 0.7058], ["B", 0.6536, 0.1538, 0.4587], ["N", 0.835, 0.2952, 0.916], ["O", 0.9083, 0.3538, 0.5575], ["N", 0.3036, 0.8822, 0.7941], ["O", 0.1057, 0.9735, 0.5831], ["O", 0.4159, 0.6448, 0.8804], ["B", 0.2734, 0.308, 0.7841], ["O", 0.3516, 0.0827, 0.9239], ["B", 0.1227, 0.8022, 0.4874], ["O", 0.5857, 0.0721, 0.4432], ["O", 0.2369, 0.0781, 0.4887], ["N", 0.9272, 0.9142, 0.5509], ["B", 0.5354, 0.0122, 0.6756], ["B", 0.6546, 0.139, 0.5344], ["N", 0.6125, 0.3915, 0.5285], ["O", 0.1404, 0.4826, 0.7391], ["B", 0.8734, 0.2894, 0.6579], ["B", 0.5576, 0.4554, 0.7957], ["B", 0.0255, 0.6353, 0.4624], ["B", 0.67, 0.7423, 0.9566], ["B", 0.1518, 0.2436, 0.8867], ["B", 0.8417, 0.378, 0.9466], ["B", 0.3706, 0.344, 0.663], ["O", 0.9869, 0.7773, 0.9601], ["O", 0.1598, 0.1722, 0.9167], ["N", 0.3278, 0.2015, 0.8008], ["N", 0.2693, 0.6227, 0.5698], ["B", 0.0568, 0.9214, 0.5514], ["O", 0.8456, 0.9281, 0.9483], ["O", 0.6512, 0.6056, 0.4946], ["B", 0.1375, 0.4421, 0.8897], ["B", 0.6743, 0.0567, 0.8162], ["O", 0.0838, 0.4588, 0.541], ["B", 0.6769, 0.325, 0.5012], ["O", 0.859, 0.3688, 0.4172], ["O", 0.6568, 0.5923, 0.5673], ["Si", 0.3377, 0.5626, 0.9085], ["O", 0.3464, 0.0774, 0.8563], ["O", 0.7389, 0.7682, 0.4444], ["O", 0.4522, 0.584, 0.5343], ["B", 0.193, 0.4083, 0.5416], ["B", 0.2944, 0.1674, 0.8374], ["O", 0.9703, 0.6188, 0.6552], ["B", 0.3363, 0.5588, 0.5428], ["O", 0.8873, 0.1505, 0.5641], ["B", 0.9841, 0.4972, 0.6504], ["B", 0.8435, 0.0984, 0.7686], ["Si", 0.2633, 0.9613, 0.5138], ["O", 0.803, 0.9915, 0.6121], ["B", 0.4923, 0.6943, 0.6213], ["B", 0.6635, 0.273, 0.8268], ["O", 0.2866, 0.4636, 0.5246], ["B", 0.2066, 0.134, 0.4564], ["O", 0.64, 0.2205, 0.9015], ["O", 0.7599, 0.2852, 0.8516], ["O", 0.7575, 0.3825, 0.478], ["O", 0.2878, 0.3977, 0.6403], ["B", 0.5758, 0.3211, 0.5604], ["B", 0.8695, 0.8009, 0.453], ["B", 0.4307, 0.7634, 0.8856], ["O", 0.6789, 0.4796, 0.6354], ["O", 0.7284, 0.2257, 0.4346], ["O", 0.4307, 0.2152, 0.7438], ["O", 0.1233, 0.7155, 0.6173], ["O", 0.4726, 0.9096, 0.6652], ["B", 0.3796, 0.5066, 0.7687], ["O", 0.7095, 0.0331, 0.5431], ["O", 0.487, 0.3742, 0.6612], ["B", 0.3537, 0.3257, 0.4444], ["O", 0.2062, 0.2367, 0.8532], ["B", 0.6035, 0.2034, 0.938], ["B", 0.4303, 0.8518, 0.4658], ["O", 0.922, 0.2048, 0.6785], ["O", 0.5002, 0.8221, 0.861], ["O", 0.4712, 0.1099, 0.6861]]}, "structure_after_r2scan": {"lattice_angstrom": [[11.336, 0.0, 0.0], [0.0, 11.336, 0.0], [0.0, 0.0, 35.426]], "sites_fractional": [["Ga", 0.0093, 0.9951, 0.4046], ["Ga", 0.2026, 0.2146, 0.3935], ["Ga", 0.9755, 0.4859, 0.4035], ["Ga", 0.2507, 0.8331, 0.4122], ["Ga", 0.4927, 0.9979, 0.4044], ["Ga", 0.7628, 0.2595, 0.3807], ["Ga", 0.4874, 0.51, 0.3993], ["Ga", 0.767, 0.7854, 0.3896], ["As", 0.1125, 0.3778, 0.3609], ["As", 0.3734, 0.1256, 0.361], ["As", 0.1257, 0.8807, 0.3594], ["As", 0.3522, 0.6352, 0.3655], ["As", 0.6125, 0.3836, 0.357], ["As", 0.8858, 0.1124, 0.3574], ["As", 0.6148, 0.8869, 0.3578], ["As", 0.8728, 0.6236, 0.3605], ["Ga", 0.0002, 0.2503, 0.3186], ["Ga", 0.2534, 0.0012, 0.3196], ["Ga", 0.0024, 0.7466, 0.3207], ["Ga", 0.2504, 0.5029, 0.3219], ["Ga", 0.4946, 0.247, 0.3192], ["Ga", 0.7482, 0.9995, 0.3183], ["Ga", 0.4907, 0.7423, 0.3223], ["Ga", 0.7494, 0.503, 0.3188], ["As", 0.125, 0.125, 0.28], ["As", 0.375, 0.375, 0.28], ["As", 0.125, 0.625, 0.28], ["As", 0.375, 0.875, 0.28], ["As", 0.625, 0.125, 0.28], ["As", 0.875, 0.375, 0.28], ["As", 0.625, 0.625, 0.28], ["As", 0.875, 0.875, 0.28], ["Ga", 0.0, 0.0, 0.24], ["Ga", 0.25, 0.25, 0.24], ["Ga", 0.0, 0.5, 0.24], ["Ga", 0.25, 0.75, 0.24], ["Ga", 0.5, 0.0, 0.24], ["Ga", 0.75, 0.25, 0.24], ["Ga", 0.5, 0.5, 0.24], ["Ga", 0.75, 0.75, 0.24], ["As", 0.125, 0.375, 0.2], ["As", 0.375, 0.125, 0.2], ["As", 0.125, 0.875, 0.2], ["As", 0.375, 0.625, 0.2], ["As", 0.625, 0.375, 0.2], ["As", 0.875, 0.125, 0.2], ["As", 0.625, 0.875, 0.2], ["As", 0.875, 0.625, 0.2], ["Ga", 0.0, 0.25, 0.16], ["Ga", 0.25, 0.0, 0.16], ["Ga", 0.0, 0.75, 0.16], ["Ga", 0.25, 0.5, 0.16], ["Ga", 0.5, 0.25, 0.16], ["Ga", 0.75, 0.0, 0.16], ["Ga", 0.5, 0.75, 0.16], ["Ga", 0.75, 0.5, 0.16], ["As", 0.125, 0.125, 0.12], ["As", 0.375, 0.375, 0.12], ["As", 0.125, 0.625, 0.12], ["As", 0.375, 0.875, 0.12], ["As", 0.625, 0.125, 0.12], ["As", 0.875, 0.375, 0.12], ["As", 0.625, 0.625, 0.12], ["As", 0.875, 0.875, 0.12], ["Ga", 0.9949, 0.0065, 0.0797], ["Ga", 0.2475, 0.2506, 0.0785], ["Ga", 0.0003, 0.4985, 0.0798], ["Ga", 0.2496, 0.7495, 0.083], ["Ga", 0.5061, 0.9992, 0.0795], ["Ga", 0.7582, 0.2431, 0.0787], ["Ga", 0.5069, 0.4922, 0.0828], ["Ga", 0.7482, 0.7558, 0.0783], ["As", 0.1358, 0.3928, 0.0359], ["As", 0.3719, 0.1125, 0.04], ["As", 0.1304, 0.8728, 0.0424], ["As", 0.3832, 0.6259, 0.0487], ["As", 0.6276, 0.374, 0.0411], ["As", 0.8644, 0.1079, 0.0348], ["As", 0.6359, 0.8918, 0.0357], ["As", 0.8646, 0.614, 0.0396], ["Ga", 0.9935, 0.2562, 0.0113], ["Ga", 0.2784, 0.9551, 0.0002], ["Ga", 0.9983, 0.7459, 0.0096], ["Ga", 0.2875, 0.5276, 0.9984], ["Ga", 0.4811, 0.2621, 0.0067], ["Ga", 0.6813, 0.9657, 0.9635], ["Ga", 0.5081, 0.7416, 0.008], ["Ga", 0.7081, 0.5227, 0.9971], ["B", 0.0163, 0.6892, 0.6348], ["O", 0.2666, 0.3325, 0.7978], ["B", 0.1837, 0.4652, 0.7318], ["B", 0.2624, 0.0917, 0.9346], ["B", 0.4117, 0.1781, 0.7105], ["N", 0.7584, 0.971, 0.787], ["O", 0.9264, 0.6976, 0.445], ["O", 0.1515, 0.8367, 0.4531], ["B", 0.2151, 0.8341, 0.8096], ["B", 0.0615, 0.287, 0.7454], ["B", 0.9529, 0.4642, 0.5552], ["N", 0.7735, 0.8919, 0.6667], ["Si", 0.8158, 0.024, 0.5641], ["B", 0.9275, 0.2512, 0.5686], ["O", 0.8905, 0.5613, 0.5665], ["O", 0.5235, 0.7894, 0.4728], ["N", 0.6505, 0.1993, 0.496], ["N", 0.8768, 0.3983, 0.6517], ["O", 0.6248, 0.8895, 0.8332], ["O", 0.2794, 0.4941, 0.7532], ["O", 0.2826, 0.9495, 0.6268], ["O", 0.4251, 0.4049, 0.437], ["O", 0.1839, 0.5012, 0.6948], ["Si", 0.6178, 0.6941, 0.4577], ["O", 0.501, 0.797, 0.7562], ["O", 0.3776, 0.7648, 0.6289], ["O", 0.7909, 0.7176, 0.9503], ["B", 0.3729, 0.881, 0.6404], ["B", 0.184, 0.4433, 0.6612], ["N", 0.1248, 0.8498, 0.8331], ["O", 0.6178, 0.0277, 0.6471], ["O", 0.4327, 0.459, 0.7948], ["O", 0.5887, 0.2042, 0.5612], ["B", 0.4187, 0.3653, 0.9497], ["B", 0.1382, 0.237, 0.5875], ["O", 0.9434, 0.2866, 0.9604], ["O", 0.7385, 0.2771, 0.6349], ["B", 0.5423, 0.8793, 0.8601], ["O", 0.1302, 0.2061, 0.7643], ["B", 0.1933, 0.6547, 0.5885], ["O", 0.9745, 0.8025, 0.6461], ["B", 0.4096, 0.0118, 0.8897], ["B", 0.781, 0.3318, 0.4446], ["O", 0.5094, 0.3798, 0.5885], ["O", 0.7849, 0.4423, 0.9593], ["N", 0.1242, 0.8822, 0.5203], ["B", 0.3356, 0.7435, 0.9519], ["O", 0.611, 0.831, 0.9486], ["B", 0.7212, 0.9812, 0.6392], ["O", 0.0741, 0.6874, 0.4922], ["N", 0.1175, 0.1051, 0.425], ["O", 0.8848, 0.883, 0.4154], ["B", 0.8753, 0.8436, 0.656], ["B", 0.8713, 0.806, 0.9483], ["O", 0.3405, 0.2625, 0.6935], ["O", 0.0191, 0.2361, 0.593], ["O", 0.4598, 0.5758, 0.6272], ["Si", 0.5313, 0.4531, 0.6269], ["O", 0.6966, 0.7793, 0.725], ["N", 0.1588, 0.4954, 0.9037], ["O", 0.5818, 0.7416, 0.6138], ["B", 0.5906, 0.835, 0.7362], ["N", 0.871, 0.0581, 0.7289], ["O", 0.9527, 0.0943, 0.9279], ["B", 0.7271, 0.2377, 0.8868], ["B", 0.9094, 0.2016, 0.931], ["O", 0.6407, 0.1153, 0.9598], ["N", 0.2688, 0.2414, 0.4449], ["O", 0.5832, 0.6176, 0.4214], ["B", 0.8403, 0.6676, 0.5601], ["O", 0.3595, 0.8839, 0.4978], ["O", 0.2062, 0.1569, 0.6063], ["N", 0.6093, 0.6419, 0.979], ["O", 0.1911, 0.3071, 0.5612], ["Si", 0.5748, 0.5438, 0.5269], ["O", 0.2963, 0.0127, 0.5545], ["O", 0.0842, 0.4365, 0.6398], ["O", 0.3709, 0.3913, 0.9861], ["O", 0.7754, 0.7196, 0.5891], ["O", 0.3611, 0.815, 0.9841], ["B", 0.877, 0.8381, 0.518], ["B", 0.6589, 0.6873, 0.59], ["O", 0.5196, 0.9662, 0.8869], ["N", 0.587, 0.304, 0.8138], ["O", 0.9674, 0.2551, 0.725], ["B", 0.7549, 0.3984, 0.6387], ["O", 0.0759, 0.297, 0.8801], ["N", 0.3917, 0.8936, 0.4289], ["O", 0.4372, 0.9834, 0.7702], ["O", 0.3847, 0.4272, 0.9192], ["Si", 0.2213, 0.0211, 0.5934], ["N", 0.4987, 0.2699, 0.9546], ["O", 0.6153, 0.0942, 0.8204], ["B", 0.408, 0.8649, 0.7728], ["B", 0.05, 0.887, 0.8587], ["N", 0.9784, 0.9217, 0.8859], ["O", 0.8806, 0.8747, 0.482], ["O", 0.0447, 0.5297, 0.4474], ["O", 0.207, 0.0414, 0.964], ["B", 0.3791, 0.0858, 0.7745], ["O", 0.365, 0.7936, 0.918], ["B", 0.9278, 0.9814, 0.9143], ["O", 0.8498, 0.7232, 0.5263], ["O", 0.6072, 0.9397, 0.7108], ["N", 0.2945, 0.6243, 0.955], ["B", 0.9097, 0.1569, 0.7105], ["B", 0.7066, 0.8726, 0.7008], ["B", 0.6474, 0.1552, 0.4577], ["N", 0.8192, 0.2696, 0.9141], ["O", 0.8935, 0.3591, 0.5551], ["N", 0.3061, 0.8179, 0.7878], ["O", 0.089, 0.9734, 0.5825], ["O", 0.3564, 0.62, 0.8807], ["B", 0.2264, 0.223, 0.7866], ["O", 0.3729, 0.0567, 0.9237], ["B", 0.1141, 0.801, 0.488], ["O", 0.582, 0.0718, 0.4421], ["O", 0.2243, 0.0781, 0.4878], ["N", 0.9145, 0.9207, 0.5472], ["B", 0.5295, 0.0079, 0.6759], ["B", 0.64, 0.1402, 0.5325], ["N", 0.6067, 0.3934, 0.5281], ["O", 0.0905, 0.4047, 0.7457], ["B", 0.8487, 0.2698, 0.6538], ["B", 0.5111, 0.3806, 0.8055], ["B", 0.0158, 0.6376, 0.4618], ["B", 0.6697, 0.7284, 0.9573], ["B", 0.1509, 0.1979, 0.8839], ["B", 0.8348, 0.3503, 0.9448], ["B", 0.371, 0.3419, 0.667], ["O", 0.982, 0.7941, 0.9617], ["O", 0.2051, 0.1858, 0.9176], ["N", 0.2892, 0.1177, 0.801], ["N", 0.2734, 0.6236, 0.5657], ["B", 0.0434, 0.9236, 0.5501], ["O", 0.8357, 0.923, 0.9381], ["O", 0.6446, 0.6061, 0.4925], ["B", 0.1159, 0.3986, 0.8917], ["B", 0.6711, 0.9867, 0.8136], ["O", 0.0678, 0.4745, 0.5457], ["B", 0.6685, 0.3271, 0.5002], ["O", 0.8527, 0.3696, 0.4161], ["O", 0.6229, 0.6017, 0.5655], ["Si", 0.2947, 0.5412, 0.9136], ["O", 0.3389, 0.0103, 0.8584], ["O", 0.7336, 0.7702, 0.4427], ["O", 0.436, 0.5693, 0.5229], ["B", 0.1709, 0.4116, 0.5435], ["B", 0.2649, 0.0799, 0.8381], ["O", 0.9549, 0.5981, 0.6479], ["B", 0.3248, 0.5517, 0.5376], ["O", 0.8641, 0.157, 0.5575], ["B", 0.9727, 0.4757, 0.6478], ["B", 0.8189, 0.0209, 0.76], ["Si", 0.2525, 0.964, 0.5138], ["O", 0.79, 0.998, 0.6082], ["B", 0.4728, 0.6941, 0.6233], ["B", 0.6498, 0.2062, 0.8268], ["O", 0.2642, 0.456, 0.5235], ["B", 0.1993, 0.1336, 0.455], ["O", 0.6162, 0.2164, 0.9003], ["O", 0.75, 0.2264, 0.8501], ["O", 0.7485, 0.3847, 0.4765], ["O", 0.2827, 0.3943, 0.6463], ["B", 0.5662, 0.3235, 0.5598], ["B", 0.866, 0.8067, 0.4495], ["B", 0.3999, 0.7308, 0.8861], ["O", 0.6718, 0.4817, 0.6335], ["O", 0.7239, 0.2258, 0.4337], ["O", 0.3957, 0.1754, 0.7485], ["O", 0.1119, 0.6941, 0.6118], ["O", 0.4497, 0.9171, 0.6666], ["B", 0.3216, 0.4273, 0.782], ["O", 0.692, 0.0318, 0.5398], ["O", 0.4856, 0.3725, 0.6614], ["B", 0.3487, 0.3251, 0.4438], ["O", 0.163, 0.1301, 0.8534], ["B", 0.5846, 0.1981, 0.9371], ["B", 0.4249, 0.8566, 0.4665], ["O", 0.886, 0.1726, 0.671], ["O", 0.4802, 0.7747, 0.8617], ["O", 0.4846, 0.1126, 0.6898]]}, "definitions": "The barrier for holes is the channel's valence edge less the insulator's, and that for electrons is the insulator's conduction edge less the channel's. By our own rule, the glass's valence edge passes over one filled level for every 20 anions, which in oxides usually puts it 0.2 to 0.7 eV under the highest, and with nitrogen can put it further. Its conduction edge passes over up to as many empty levels that are spread over fewer than ten atoms.", "run_times": ["r²SCAN and HSE06 on the channel's crystal in our DFT code (8 atoms): 46 s on 16 vCPUs (Intel Xeon).", "melt, quench and vibrations of the glass with PET-MAD, 6 runs (135 atoms): 2,641 to 3,472 s each on 4 vCPUs (AMD EPYC).", "r²SCAN relaxation of the glass in our DFT code, 6 runs (135 atoms): 165 to 1,477 s each on 16 vCPUs (AMD EPYC, Intel Xeon).", "levels of the glass in our DFT code, once with HSE06 and twice with dielectric-dependent PBE0, 6 runs (135 atoms): 257 to 889 s each on 16 vCPUs (AMD EPYC, Intel Xeon).", "melt and quench of the insulator on the channel with PET-MAD, 10 runs (270 atoms): 627 to 1,609 s each on 16 vCPUs (AMD EPYC, Intel Xeon).", "r²SCAN relaxation of the stack in our DFT code, 10 runs (270 atoms): 295 to 1,028 s each on 16 vCPUs (AMD EPYC, Intel Xeon)."]}